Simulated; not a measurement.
{"series": "Ions by the loss of X from Zn(Me-amd)X, in the gas", "what_changes": "the ligand X", "about": "These values are gathered from the members' own records, and the series may have further members that aren't given here. A pair of members is compared in the methods that have both. The methods disagree on it if two put it in opposite orders, each by more than any stated margin, and it's otherwise too close to tell if one is within that margin. Signs are counted likewise. A percentage is null where the mean size is within the margin. Agreement between methods doesn't show that they're right.", "quantities": [{"quantity": "the threshold at 0 K of dissociative attachment, with the electron on what is lost, in eV", "methods_and_checks": ["A threshold is the least energy that an electron has to bring for the parts at rest, with no barrier or resonance calculated, and a negative one means that the step gives out energy. Single points in PySCF, in a triple-zeta basis with diffuse functions (quadruple zeta for CCSD(T)), on ωB97X-D3(BJ) structures, with a shared spin–orbit shift and, unless the value is vertical, zero-point energy. A member may never have been made. Each ion has the lowest form that any start reached. Other isomers weren't searched for, and may lie lower. Thresholds of attachment aren't checked against measurements."], "members": [{"member": "e⁻ + ZnMe(Me-amd) → Zn(Me-amd) + CH3⁻ (X = Me)", "ωB97M-V": 3.13, "PBE0-D3(BJ)": 3.13, "r²SCAN-D4": 3.05, "B2GP-PLYP-D3(BJ)": 3.13}, {"member": "e⁻ + ZnCl(Me-amd) → Zn(Me-amd) + Cl⁻ (X = Cl)", "ωB97M-V": 1.11, "PBE0-D3(BJ)": 1.1, "r²SCAN-D4": 1.05, "B2GP-PLYP-D3(BJ)": 1.11}, {"member": "e⁻ + Zn(OH)(Me-amd) → Zn(Me-amd) + OH⁻ (X = OH, hydroxo)", "ωB97M-V": 2.55, "PBE0-D3(BJ)": 2.53, "r²SCAN-D4": 2.5, "B2GP-PLYP-D3(BJ)": 2.51}, {"member": "e⁻ + Zn(Me-amd)2 → Zn(Me-amd) + Me-amd⁻ (X = Me-amd, N,N'-dimethylacetamidinato)", "ωB97M-V": 2.02, "PBE0-D3(BJ)": 2.0, "r²SCAN-D4": 1.92, "B2GP-PLYP-D3(BJ)": 2.05}], "agreement": {"margin": 0.05, "all methods": {"on_each_member's_sign": {"agree": 4, "disagree": 0}, "on_each_pair's_order": {"agree": 6, "disagree": 0}}, "PBE0-D3(BJ) against ωB97M-V": {"on_each_member's_sign": {"agree": 4, "disagree": 0}, "on_each_pair's_order": {"agree": 6, "disagree": 0}, "mean_difference": -0.0125, "mean_absolute_difference_as_percent_of_the_mean_size": 0.6, "mean_absolute_difference_in_changes_between_members_as_percent_of_their_mean_size": 1.1}, "r²SCAN-D4 against ωB97M-V": {"on_each_member's_sign": {"agree": 4, "disagree": 0}, "on_each_pair's_order": {"agree": 6, "disagree": 0}, "mean_difference": -0.0725, "mean_absolute_difference_as_percent_of_the_mean_size": 3.3, "mean_absolute_difference_in_changes_between_members_as_percent_of_their_mean_size": 2.6}, "B2GP-PLYP-D3(BJ) against ωB97M-V": {"on_each_member's_sign": {"agree": 4, "disagree": 0}, "on_each_pair's_order": {"agree": 6, "disagree": 0}, "mean_difference": -0.0025, "mean_absolute_difference_as_percent_of_the_mean_size": 0.8, "mean_absolute_difference_in_changes_between_members_as_percent_of_their_mean_size": 3.2}}}, {"quantity": "the threshold at 0 K of dissociative ionisation, in eV", "methods_and_checks": ["A threshold is the least energy that an electron has to bring for the parts at rest, with no barrier or resonance calculated, and a negative one means that the step gives out energy. Single points in PySCF, in a triple-zeta basis with diffuse functions (quadruple zeta for CCSD(T)), on ωB97X-D3(BJ) structures, with a shared spin–orbit shift and, unless the value is vertical, zero-point energy. A member may never have been made. Each ion has the lowest form that any start reached. Other isomers weren't searched for, and may lie lower. The check that follows covers only the members that are marked as within it. On 16 measured thresholds of dissociative ionisation (of halomethanes, three hydrides and three carbonyls), ωB97M-V is off by a mean of 0.25 eV (2.1%), which passes the limit of 3% that was set beforehand, as do its trends."], "members": [{"member": "e⁻ + ZnMe(Me-amd) → Zn(Me-amd)⁺ + CH3 + 2 e⁻ (X = Me)", "ωB97M-V": 9.72, "PBE0-D3(BJ)": 9.61, "r²SCAN-D4": 9.58, "B2GP-PLYP-D3(BJ)": 9.58}, {"member": "e⁻ + ZnCl(Me-amd) → Zn(Me-amd)⁺ + Cl + 2 e⁻ (X = Cl)", "ωB97M-V": 11.23, "PBE0-D3(BJ)": 11.18, "r²SCAN-D4": 11.28, "B2GP-PLYP-D3(BJ)": 11.13}, {"member": "e⁻ + Zn(OH)(Me-amd) → Zn(Me-amd)⁺ + OH + 2 e⁻ (X = OH, hydroxo)", "ωB97M-V": 10.79, "PBE0-D3(BJ)": 10.67, "r²SCAN-D4": 10.78, "B2GP-PLYP-D3(BJ)": 10.75}, {"member": "e⁻ + Zn(Me-amd)2 → Zn(Me-amd)⁺ + Me-amd + 2 e⁻ (X = Me-amd, N,N'-dimethylacetamidinato)", "ωB97M-V": 10.24, "PBE0-D3(BJ)": 10.12, "r²SCAN-D4": 10.15, "B2GP-PLYP-D3(BJ)": 10.33}], "agreement": {"margin": 0.05, "all methods": {"on_each_member's_sign": {"agree": 4, "disagree": 0}, "on_each_pair's_order": {"agree": 6, "disagree": 0}}, "PBE0-D3(BJ) against ωB97M-V": {"on_each_member's_sign": {"agree": 4, "disagree": 0}, "on_each_pair's_order": {"agree": 6, "disagree": 0}, "mean_difference": -0.1, "mean_absolute_difference_as_percent_of_the_mean_size": 1.0, "mean_absolute_difference_in_changes_between_members_as_percent_of_their_mean_size": 4.3}, "r²SCAN-D4 against ωB97M-V": {"on_each_member's_sign": {"agree": 4, "disagree": 0}, "on_each_pair's_order": {"agree": 6, "disagree": 0}, "mean_difference": -0.0475, "mean_absolute_difference_as_percent_of_the_mean_size": 0.7, "mean_absolute_difference_in_changes_between_members_as_percent_of_their_mean_size": 12.8}, "B2GP-PLYP-D3(BJ) against ωB97M-V": {"on_each_member's_sign": {"agree": 4, "disagree": 0}, "on_each_pair's_order": {"agree": 6, "disagree": 0}, "mean_difference": -0.0475, "mean_absolute_difference_as_percent_of_the_mean_size": 0.9, "mean_absolute_difference_in_changes_between_members_as_percent_of_their_mean_size": 14.8}}}, {"quantity": "the threshold at 0 K of dissociative attachment, with the electron on what remains, in eV", "methods_and_checks": ["A threshold is the least energy that an electron has to bring for the parts at rest, with no barrier or resonance calculated, and a negative one means that the step gives out energy. Single points in PySCF, in a triple-zeta basis with diffuse functions (quadruple zeta for CCSD(T)), on ωB97X-D3(BJ) structures, with a shared spin–orbit shift and, unless the value is vertical, zero-point energy. A member may never have been made. Each ion has the lowest form that any start reached. Other isomers weren't searched for, and may lie lower. Thresholds of attachment aren't checked against measurements."], "members": [{"member": "e⁻ + ZnMe(Me-amd) → Zn(Me-amd)⁻ (rearranged) + CH3 (X = Me)", "note": "Zn(Me-amd)⁻ has 1 stretched or broken Zn–N bond (4.43 Å). So this value isn't comparable with an intact ion's.", "ωB97M-V": 1.82, "PBE0-D3(BJ)": 1.77, "r²SCAN-D4": 1.64, "B2GP-PLYP-D3(BJ)": 1.75}, {"member": "e⁻ + ZnCl(Me-amd) → Zn(Me-amd)⁻ (rearranged) + Cl (X = Cl)", "note": "Zn(Me-amd)⁻ has 1 stretched or broken Zn–N bond (4.43 Å). So this value isn't comparable with an intact ion's.", "ωB97M-V": 3.33, "PBE0-D3(BJ)": 3.34, "r²SCAN-D4": 3.35, "B2GP-PLYP-D3(BJ)": 3.29}, {"member": "e⁻ + Zn(OH)(Me-amd) → Zn(Me-amd)⁻ (rearranged) + OH (X = OH, hydroxo)", "note": "Zn(Me-amd)⁻ has 1 stretched or broken Zn–N bond (4.43 Å). So this value isn't comparable with an intact ion's.", "ωB97M-V": 2.89, "PBE0-D3(BJ)": 2.83, "r²SCAN-D4": 2.84, "B2GP-PLYP-D3(BJ)": 2.92}, {"member": "e⁻ + Zn(Me-amd)2 → Zn(Me-amd)⁻ (rearranged) + Me-amd (X = Me-amd, N,N'-dimethylacetamidinato)", "note": "Zn(Me-amd)⁻ has 1 stretched or broken Zn–N bond (4.43 Å). So this value isn't comparable with an intact ion's.", "ωB97M-V": 2.34, "PBE0-D3(BJ)": 2.29, "r²SCAN-D4": 2.21, "B2GP-PLYP-D3(BJ)": 2.49}], "agreement": {"margin": 0.05, "all methods": {"on_each_member's_sign": {"agree": 4, "disagree": 0}, "on_each_pair's_order": {"agree": 6, "disagree": 0}}, "PBE0-D3(BJ) against ωB97M-V": {"on_each_member's_sign": {"agree": 4, "disagree": 0}, "on_each_pair's_order": {"agree": 6, "disagree": 0}, "mean_difference": -0.0375, "mean_absolute_difference_as_percent_of_the_mean_size": 1.6, "mean_absolute_difference_in_changes_between_members_as_percent_of_their_mean_size": 4.1}, "r²SCAN-D4 against ωB97M-V": {"on_each_member's_sign": {"agree": 4, "disagree": 0}, "on_each_pair's_order": {"agree": 6, "disagree": 0}, "mean_difference": -0.085, "mean_absolute_difference_as_percent_of_the_mean_size": 3.7, "mean_absolute_difference_in_changes_between_members_as_percent_of_their_mean_size": 13.4}, "B2GP-PLYP-D3(BJ) against ωB97M-V": {"on_each_member's_sign": {"agree": 4, "disagree": 0}, "on_each_pair's_order": {"agree": 6, "disagree": 0}, "mean_difference": 0.0175, "mean_absolute_difference_as_percent_of_the_mean_size": 2.8, "mean_absolute_difference_in_changes_between_members_as_percent_of_their_mean_size": 14.4}}}]}